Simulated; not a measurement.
{"material": "A free film of tetragonal (P4₂/nmc) ZrO2 with (110) faces, 6 layers of cations thick, at its crystal's own lattice, with 2 × (NH3 taken up) on each face of the cell", "series": ["A free film of tetragonal (P4₂/nmc) ZrO2 with (110) faces, 6 layers of cations thick, at its crystal's own lattice, with both faces ended alike. What changes is the ending.", "A free film of a compound in the phase tetragonal (P4₂/nmc) with (110) faces, 6 layers of cations thick, at its crystal's own lattice, with 2 × (NH3 taken up) on each face of the cell. What changes is the compound.", "A free film of ZrO2 with faces that come from the fluorite cube's {100}, 6 layers of cations thick, at its crystal's own lattice, with 2 × (NH3 taken up) on each face of the cell. What changes is the phase and its face.", "A free film of tetragonal (P4₂/nmc) ZrO2 with (110) faces, 6 layers of cations thick, at its crystal's own lattice, with n × (NH3 taken up) on each face of the cell. What changes is the number n."], "method": "Plane-wave PAW DFT in VASP 6.6.1, with static nuclei and a 600 eV cutoff, on a neutral periodic film of Zr12O24H12N4 with 14 Å of vacuum and a dipole correction. It was cut from the crystal's r²SCAN+rVV10 structure (indexed on a cell of 3.595, 3.595 and 5.204 Å at 90.0°, 90.0° and 90.0°), with a face of 5.084 × 5.204 Å at 90.0°. Energies are on a 2×2 k-mesh that is shifted off Γ. Levels are on a 2×2 one with Γ, which can miss a band's edge, and so are HSE06's energies, as differences from r²SCAN+rVV10's. One-shot HSE06 is HSE06's energy and levels on r²SCAN+rVV10's orbitals, without self-consistency. There is no vibrational energy, substrate or electrode. The learned potential PET-MAD, with an electrostatic term of ours, relaxed 852 arrangements of a face on 1 cut of the crystal, with the inside held, and then 80 whole films. It also relaxed 14 starts made from the forms that like films take at another thickness or strain, in a smaller cell or in a like compound. With steps from PET-MAD, r²SCAN+rVV10 relaxed 8 structures, and this is the lowest that keeps the phase. The others ended +0.05, +0.16, +0.51, +0.82, -1.17, -1.90 and -2.00 eV from it. One that only DFT keeps may have little or no barrier against leaving its phase. No larger cell was searched, and no other phase unless this film or a like one fell into it. Every atom was free, with no symmetry. The other functionals' values are single points on that structure and on its crystal's. By our own marks, a film keeps its phase if at most a twentieth of its middle layers' bonds break, as few are new, and as vectors they lie within 0.3 Å of the crystal's on average, and keep 40% of the differences between their lengths. A bond that moves by over 1.2 Å counts as broken.", "known_errors": ["r²SCAN+rVV10's adsorption energies of water, with no vibrations, against 10 heats measured on oxides' powders: 39% off on average (our mark is 25%), and 10 are too large in size; the changes between them are 59% off (mark 50%), and 26 of 33 go the right way. This missed our marks.", "r²SCAN+rVV10's adsorption energies of water and ammonia, with no vibrations, against 6 from thermal desorption off single faces of TiO2 and MgO: 24% off on average (our mark is 25%), and 5 are too large in size; the changes between them are 40% off (mark 50%), and 6 of 6 go the right way. This met our marks.", "r²SCAN+rVV10's surface energies with water, against 7 measured on powders: 62% off on average (our mark is 25%), and 0 are too large in size; the changes between them are 92% off (mark 50%), and 13 of 17 go the right way. This missed our marks.", "The crystals' ionisation energies in HSE06, one-shot or self-consistent, against 9 from photoemission on oxides and GaN: 7% off on average (our mark is 10%), and 3 are too large in size; the changes between them are 71% off (mark 50%), and 24 of 27 go the right way. This missed our marks.", "A search with twice the effort, from another seed, found a lower form, by over 0.02 J/m², in 3 of 34 films with an ending or moved ions that keep their phase. The largest gain was 0.09 J/m², or 8% of their mean surface energy.", "The records give the forms so found, but a film with no such start may have missed as much.", "With hydrogen on the faces, the levels depend on which of several nearly tied arrangements is lowest. In 33 of our first 94 watered films with several forms, those within 0.1 eV of each other differed by over 0.5 eV in the vacuum's step, and by up to 1.9 eV, or 30% of an ionisation energy.", "In PBEsol, Quantum ESPRESSO's energies for each area differ from VASP's by 1.1% on average, in 82 of our bare films.", "On average over the 319 of our bare ZrO2 films that had both, one-shot HSE06 differs from self-consistent HSE06 by 0.2% in the energy for each area, +0.05 eV (+0.6%) in the ionisation energy and +0.12 eV (+2.4%) in the gap."], "doubts": ["Some of these results are doubtful; see the notes after them."], "thickness_at_the_crystal's_density_nm": 1.53, "r²SCAN+rVV10_phase": "Of the 48 bonds that its middle has as cut, it has broken 2, and it has made 0 new. As vectors they lie 0.13 Å from the crystal's, and have 111% of the differences between their lengths. The coordination there is 6.7. So it keeps its phase. It is only metastable, as another film that was found lies 2.00 eV a cell (167 meV per cation) lower in r²SCAN+rVV10, at the same lattice. Of the 48 bonds that that one's middle has as cut, it has broken 6, and it has made 0 new. As vectors they lie 0.81 Å from the crystal's, and have -43% of the differences between their lengths. The coordination there is 6.7. So it has left its phase, as it was cut. Of the compound's crystals that we calculated, each turned and strained to fit, the nearest to its middle is monoclinic (P2₁/c), with the atoms a root-mean-square 0.11 Å off, and the next is non-polar orthorhombic (Pbcn), at 0.33 Å.", "energies": {"about": "The film's energy over that of its crystal and the gases, for the area of its two faces, so it's their mean. The cell takes up 4 NH3, as free molecules at 0 K.", "surface_energy_J_per_m2": {"r²SCAN+rVV10": 0.9, "r²SCAN": 0.893, "PBEsol": 0.732, "LDA": 0.436, "one-shot HSE06": 0.983, "HSE06": 0.978, "spread_as_percent_of_the_main_value": 61}, "the_compound's_usual_phase": "monoclinic (P2₁/c)", "the_film's_energy_over_that_phase's_crystal_and_the_gases_meV_per_cation": {"r²SCAN+rVV10": 308.5, "r²SCAN": 325.5, "PBEsol": 280.1, "LDA": 174.6, "one-shot HSE06": 367.0, "HSE06": 364.4}, "its_own_crystal's_part_of_that_meV_per_cation": {"r²SCAN+rVV10": 60.9, "r²SCAN": 79.8, "PBEsol": 78.7, "LDA": 54.7, "one-shot HSE06": 96.6, "HSE06": 95.3}, "coverage": "7.56 × (NH3 taken up) per nm²", "energy_of_the_change_from_the_bare_film_eV": {"for": "each (NH3 taken up)", "r²SCAN+rVV10": -1.021, "r²SCAN": -0.81, "PBEsol": -0.902, "LDA": -1.417, "one-shot HSE06": -0.662, "HSE06": -0.666, "methods_agree_on_the_sign": "yes"}}, "r²SCAN+rVV10_stress": {"about": "The film's stress beyond its crystal's, as the mean of its two faces. It's positive where a face would shrink, and x is along the cell's first axis.", "surface_stress_N_per_m": {"xx": -1.79, "yy": -2.28, "xy": -0.01}}, "levels_eV": {"the_top's_vacuum_over_the_bottom's": {"r²SCAN+rVV10": -0.01, "r²SCAN": -0.01, "PBEsol": -0.01, "LDA": -0.01, "HSE06": -0.01}, "about_the_edges": "Against the vacuum beside each face. The film's own edges are its last filled and first empty levels, wherever in the film they lie. The crystal's edges are those of the bulk, placed by the mean potential at the middle layers' cations, so they leave out surface states and confinement.", "the_film's_own_edges": {"r²SCAN+rVV10": {"top": {"ionisation_energy": 5.0, "electron_affinity": 0.77}, "bottom": {"ionisation_energy": 5.01, "electron_affinity": 0.77}, "gap": 4.23}, "one-shot HSE06": {"top": {"ionisation_energy": 5.67, "electron_affinity": 0.42}, "bottom": {"ionisation_energy": 5.68, "electron_affinity": 0.42}, "gap": 5.26}, "HSE06": {"top": {"ionisation_energy": 5.62, "electron_affinity": 0.65}, "bottom": {"ionisation_energy": 5.63, "electron_affinity": 0.66}, "gap": 4.97}}, "the_crystal's_edges": {"r²SCAN+rVV10": {"top": {"ionisation_energy": 5.47, "electron_affinity": 0.89}, "bottom": {"ionisation_energy": 5.48, "electron_affinity": 0.9}, "gap": 4.58}, "one-shot HSE06": {"top": {"ionisation_energy": 6.19, "electron_affinity": 0.4}, "bottom": {"ionisation_energy": 6.2, "electron_affinity": 0.41}, "gap": 5.79}, "HSE06": {"top": {"ionisation_energy": 6.16, "electron_affinity": 0.46}, "bottom": {"ionisation_energy": 6.16, "electron_affinity": 0.46}, "gap": 5.7}}, "change_in_the_crystal's_ionisation_energy_from_the_bare_film_as_the_faces'_mean": {"r²SCAN+rVV10": -2.62, "one-shot HSE06": -2.62, "HSE06": -2.68, "methods_agree_on_the_sign": "yes"}}, "r²SCAN+rVV10_structure": {"about": "Coordinations are Hoppe's effective ones, with their weighted bond lengths. An anion's charge is Bader's, with its hydrogens'. A face's anions are those down to 1.2 Å under its outer layer of cations.", "space_group_within_0.05_A": "P2", "its_cut_leaves_two_like_faces": true, "the_crystal": {"coordination": 6.7, "bond_A": 2.156, "bader_charge_e": 2.69, "anions": ["8 O on 4 cations at 2.23 Å, -1.34 e"]}, "layers_of_cations_from_the_top": {"coordination": [6.6, 6.4, 6.7, 6.7, 6.4, 6.6], "bond_A": [2.161, 2.139, 2.156, 2.156, 2.139, 2.161], "bader_charge_e": [2.64, 2.68, 2.69, 2.69, 2.68, 2.64]}, "spacings_between_them_A": [2.452, 2.585, 2.532, 2.584, 2.453], "their_changes_from_the_crystal's_percent": [-3.6, 1.7, -0.4, 1.7, -3.5], "each_face's_anions_and_any_foreign_ones_inside": {"top": ["1 NH2 on 1 cation at 2.16 Å, -0.62 e", "1 NH3 on 1 cation at 2.37 Å, +0.04 e", "1 O on 2 cations at 2.04 Å, -1.27 e", "2 O on 4 cations at 2.23 Å, -1.35 e", "1 OH on 2 cations at 2.20 Å, -0.74 e"], "bottom": ["1 NH2 on 1 cation at 2.16 Å, -0.62 e", "1 NH3 on 1 cation at 2.37 Å, +0.05 e", "1 O on 2 cations at 2.04 Å, -1.27 e", "2 O on 4 cations at 2.23 Å, -1.35 e", "1 OH on 2 cations at 2.20 Å, -0.74 e"]}, "cell_A": [[5.084, 0.0, 0.0], [0.0, 5.204, 0.0], [0.0, 0.0, 32.1]], "fractional_positions": {"H": "0.5822 0.5330 0.7812; 0.2059 0.0320 0.7747; 0.7287 0.2576 0.7689; 0.1822 0.3360 0.7598; 0.8683 0.5375 0.7564; 0.5012 0.0101 0.7363; 0.9992 0.0101 0.2638; 0.6328 0.5377 0.2435; 0.3189 0.3365 0.2403; 0.7717 0.2574 0.2311; 0.2939 0.0327 0.2254; 0.9189 0.5322 0.2188", "N": "0.6928 0.4406 0.7596; 0.1967 0.1521 0.7498; 0.3038 0.1526 0.2503; 0.8079 0.4403 0.2404", "O": "0.6477 0.8932 0.7285; 0.1553 0.6630 0.7269; 0.7353 0.2364 0.6637; 0.2352 0.2902 0.6618; 0.7544 0.7277 0.6563; 0.2579 0.7942 0.6536; 0.2376 0.1949 0.5816; 0.7371 0.3117 0.5815; 0.7205 0.8155 0.5773; 0.2138 0.6871 0.5752; 0.2502 0.2993 0.5000; 0.7501 0.2061 0.5000; 0.7503 0.7029 0.5000; 0.2503 0.8048 0.5000; 0.2861 0.6874 0.4247; 0.7795 0.8153 0.4226; 0.7633 0.3115 0.4186; 0.2627 0.1952 0.4185; 0.2430 0.7943 0.3464; 0.7465 0.7272 0.3437; 0.2659 0.2903 0.3382; 0.7658 0.2360 0.3363; 0.3455 0.6632 0.2731; 0.8529 0.8929 0.2714", "Zr": "0.4758 0.5456 0.6965; 0.0049 0.9834 0.6962; 0.5161 0.0281 0.6203; 0.0016 0.5000 0.6196; 0.9976 0.9989 0.5397; 0.4948 0.5081 0.5392; 0.0059 0.5080 0.4608; 0.5030 0.9990 0.4604; 0.4993 0.5001 0.3805; 0.9848 0.0277 0.3797; 0.4960 0.9834 0.3039; 0.0252 0.5453 0.3035"}}, "notes_on_the_results": {"doubts": ["Any faces with which it leaves its phase are passed over, so its faces needn't be those that it has at other thicknesses.", "The bare film that its change counts from is only metastable, 0.54 J/m² over one that has left the phase, in r²SCAN+rVV10.", "No barrier towards the lower film was calculated, so this one may only rest on a shoulder on the way there."]}, "run_times": ["a crystal's r²SCAN+rVV10 relaxation in VASP, with steps from PET-MAD, 10 runs (12 to 24 atoms): 274 to 1,537 s each on 16 vCPUs (AMD EPYC, Intel Xeon).", "a search of the faces with the learned potential PET-MAD, 5 runs (36 to 52 atoms): 191 to 814 s each on 16 vCPUs (AMD EPYC, Intel Xeon).", "a film's r²SCAN+rVV10 relaxation in VASP, with steps from PET-MAD, 12 runs (36 to 52 atoms): 445 to 2,124 s each on 16 vCPUs (AMD EPYC, Intel Xeon).", "relaxations with the learned potential PET-MAD, 7 runs (36 to 52 atoms): 49 to 161 s each on 8 vCPUs (AMD EPYC, Intel Xeon).", "a film's single points in VASP, in r²SCAN+rVV10, r²SCAN, PBEsol and the LDA, with Bader's charges by critic2, 2 runs (36 to 52 atoms): 605 to 881 s each on 16 vCPUs (AMD EPYC).", "a film's one-shot HSE06 single point in VASP, after one in r²SCAN+rVV10, 2 runs (36 to 52 atoms): 319 to 435 s each on 16 vCPUs (AMD EPYC).", "a film's HSE06 single point in VASP, after one in r²SCAN+rVV10, 2 runs (36 to 52 atoms): 2,732 to 3,212 s each on 32 vCPUs (AMD EPYC).", "a crystal's single points in VASP, in r²SCAN+rVV10, r²SCAN, PBEsol and the LDA, with Bader's charges by critic2 (12 atoms): 221 s on 8 vCPUs (AMD EPYC).", "a crystal's one-shot HSE06 single point in VASP, after one in r²SCAN+rVV10, 3 runs (12 atoms): 158 to 197 s each on 8 vCPUs (AMD EPYC).", "a crystal's HSE06 single point in VASP, after one in r²SCAN+rVV10 (12 atoms): 736 s on 16 vCPUs (AMD EPYC).", "a crystal's single points in VASP, in r²SCAN+rVV10, r²SCAN, PBEsol and the LDA, with Bader's charges by critic2, 2 runs (12 atoms): 155 to 179 s each on 16 vCPUs (AMD EPYC).", "a crystal's HSE06 single point in VASP, after one in r²SCAN+rVV10, 2 runs (12 atoms): 952 to 1,148 s each on 32 vCPUs (AMD EPYC).", "a crystal's r²SCAN+rVV10 relaxation in VASP, with steps from PET-MAD, 2 runs (12 atoms): 330 to 446 s each on 8 vCPUs (Intel Xeon).", "a molecule's r²SCAN+rVV10 relaxation in VASP, and its single points in the other functionals (4 atoms): 344 s on 16 vCPUs (Intel Xeon)."]}